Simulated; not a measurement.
{"formula": "Cu3Cr4(PO4)6", "space_group": "P-1", "property": "surface energy and band edges", "of": {"face": "(0 1 -1)", "terminations": ["O, with Cu at 0.58 Å and 2 O at 1.32 Å beneath it as cut", "O, with 2 O at 1.32 Å beneath it as cut"]}, "method": {"name": "r²SCAN+U (U = 1 eV on Cr) on a slab", "program": "dft"}, "notes": ["The cut isn't flat, but goes round some atoms.", "The cut breaks 6.8 Cr–O (1.89 to 2.00 Å) and 5.1 Cu–O (1.90 to 2.35 Å) bonds per nm², for the two new faces together.", "The slab's two sides differ, so its energy and stress are their means, and any pair of numbers is in the order of the terminations.", "With a U, the d or f electrons at a face may have several states, and no other was sought.", "The slab is bare and stoichiometric. A learned potential (PET-OMat) chose its cut.", "The remaining notes are on the crystal's structure and ground state.", "r²SCAN binds monovalent Cu in oxides too weakly against divalent Cu and the metal, by about 0.1 eV for each Cu atom in our test against measurement. So it makes Cu₂O unstable against CuO and Cu, though the real one is stable.", "r²SCAN+U can choose the wrong magnetic order, or give one to a crystal that really has none."], "caution": "Some of these results are doubtful; see the notes after them.", "structure": {"cell": {"a": 6.23, "b": 7.824, "c": 9.296, "alpha": 106.66, "beta": 107.17, "gamma": 100.71}, "sites": [["Cu", "1a", 0, 0, 0], ["Cu", "2i", 0.288, 0.8182, 0.3008], ["Cr", "2i", 0.0476, 0.7098, 0.5205], ["Cr", "2i", 0.3811, 0.4582, 0.1087], ["P", "2i", 0.097, 0.6047, 0.8371], ["P", "2i", 0.2234, 0.145, 0.7636], ["P", "2i", 0.3994, 0.2377, 0.3694], ["O", "2i", 0.0086, 0.1872, 0.6563], ["O", "2i", 0.078, 0.5537, 0.6582], ["O", "2i", 0.1167, 0.5246, 0.1566], ["O", "2i", 0.1249, 0.8061, 0.9195], ["O", "2i", 0.2042, 0.9424, 0.6981], ["O", "2i", 0.2227, 0.202, 0.9378], ["O", "2i", 0.2497, 0.292, 0.4662], ["O", "2i", 0.287, 0.0347, 0.245], ["O", "2i", 0.3165, 0.5492, 0.922], ["O", "2i", 0.36, 0.739, 0.5014], ["O", "2i", 0.442, 0.3626, 0.2763], ["O", "2i", 0.4545, 0.262, 0.7622]], "relaxed_in": "r²SCAN+U (U = 1 eV on Cr)", "starting_structure": "a calculated one from the Open Quantum Materials Database", "slab": {"atoms": 222, "thickness_A": 20.3, "surface_cell": {"a": 10.29, "b": 12.46, "gamma": 114.1}}}, "values": {"mean_surface_energy_J_per_m2": null, "ionisation_energy_eV": null, "electron_affinity_eV": null}, "ground_state": {"method": "r²SCAN+U", "program": "dft", "energy_above_hull_meV_per_atom": 4, "magnetic_order": "antiferromagnetic"}, "notes_on_the_results": {"notes": ["As cut, the slab has an electric field inside, from a polar cut or from charge that passes between its sides, and it wasn't relaxed. Another termination of this face needn't have one. Such a field tilts a slab's levels, and makes its energy depend on its thickness. So its figures are unreliable, and none is given as a value.", "The remaining notes are on the crystal's structure and ground state.", "The crystal has moments on Cu, which has no U, and in our tests on such compounds the gap in r²SCAN+U was typically a third of HSE06's."], "on_the_method": {"known_error": "None applies, since it gives no value."}}, "run_times": {"this_property": ["The learned potential PET-OMat, first guess at the structure, which DFT may not use (74 atoms): 32 s on 4 vCPUs (AMD EPYC).", "The learned potential PET-OMat, screening and relaxations of candidate slabs, 6 runs: from 9 s (at most 96 atoms) to 17 min (at most 200 atoms, 9 faces) on 16 vCPUs, summing to 33 min.", "r²SCAN+U single point, 19 runs (spin-polarised): from 25 s (74 atoms, 16 k-points) to 15 min (222 atoms, 12 k-points, cell with vacuum) on 16 vCPUs, summing to 86 min.", "r²SCAN+U single point, 2 runs (spin-polarised): 19 min (74 atoms, 300 k-points) and 22 min (222 atoms, 30 k-points, cell with vacuum) on 32 vCPUs (Intel Xeon).", "r²SCAN+U relaxation in a fixed cell, 5 runs (spin-polarised, cell with vacuum): from 3.4 min (148 atoms, 4 k-points, 6 steps) to 14 min (222 atoms, 6 k-points, 7 steps) on 16 vCPUs (AMD EPYC), summing to 38 min.", "r²SCAN+U relaxation in a fixed cell (222 atoms, 9 k-points, spin-polarised, cell with vacuum, 6 steps): 11 min on 32 vCPUs (AMD EPYC).", "r²SCAN+U single point with band energies, 4 runs (spin-polarised): from 31 s (74 atoms, 12 k-points, bands at 1 k-point) to 20 min (222 atoms, 9 k-points, bands at 14 k-points, cell with vacuum) on 16 vCPUs (AMD EPYC), summing to 55 min.", "HSE06 single point (74 atoms, 8 k-points, spin-polarised): 79 s on 32 vCPUs (AMD EPYC).", "HSE06 single point, 3 runs (148 atoms, 4 k-points, spin-polarised, cell with vacuum): 16 min each on 16 vCPUs (AMD EPYC), summing to 47 min.", "Together these used 98 vCPU-hours.", "These runs were for 4 cuts of its faces together."]}}